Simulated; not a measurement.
{"formula": "ZnTeO4", "space_group": "P2/c", "property": "orbital make-up of the electronic states", "method": {"name": "r²SCAN, with Löwdin's projections of the states", "program": "our DFT code", "known_error": "In our tests on 61 crystals, our DFT code and VASP agreed within 0.05 eV on a centre and 1 point on a share nine times in ten, but another choice of orbitals often changes a share by 10 to 60% of itself, and typically moves a centre by 0.1 eV, or by 0.3 for an early metal's d and 0.7 for a metal's p."}, "notes": ["Our DFT code projects the states on free atoms' orbitals, made orthogonal by Löwdin's method, and our own script averages over energy, so counts and shares are approximate.", "A shell's centre is the mean energy of the middle 80% of its filled states, over all its element's atoms, and its marks are the means around their 10% and 90% points. Its count includes its share of the bonds, so a formally empty shell has one too.", "What a shell has below the lowest energy that is counted, as in the 2s bands of N, O and F, is left out, so its count can be short.", "In our tests against measurement (in arXiv:1505.05245 and arXiv:2007.11150), r²SCAN put the d states of Zn and Cd 1.6 to 3.2 eV too high.", "Energies are from the valence-band top, and states are counted down to −12 eV, or −17 for Zn 3d and Te 5s. A shell may have gaps between its marks, so its centre is a mean and needn't be a level. Weight in a distant band can pull a mark far out, and the centre too.", "The shares of the highest filled and the lowest empty state are means over any states that are degenerate with them. Those within 0.3 eV can differ, since a flatter band nearby can outweigh that state.", "These states are calculated without spin–orbit coupling, which would split Te 5p.", "The remaining notes are on the crystal's structure and ground state.", "The gap of an oxide of Zn, Cd, In or tetravalent Sn in r²SCAN is often half the real one."], "caution": "Some of these results are doubtful; see the notes after them.", "values": {"filled_shells": {"Zn 3d": {"electrons_per_atom": 9.9, "centre_eV": -3.97, "lower_mark_eV": -5.1, "upper_mark_eV": -1.9}, "Te 5s": {"electrons_per_atom": 0.7, "centre_eV": -10.12, "lower_mark_eV": -11.3, "upper_mark_eV": -7.3}, "Te 5p": {"electrons_per_atom": 1.3, "centre_eV": -5.83, "lower_mark_eV": -7.1, "upper_mark_eV": -2.8}, "O 2p": {"electrons_per_atom": 5.1, "centre_eV": -2.9, "lower_mark_eV": -6.7, "upper_mark_eV": -0.6}}, "shares_within_0.3_eV_of_the_valence_band_top_percent": {"O 2p": 79, "Zn 3d": 18, "Te 5p": 1, "the rest": 2}, "shares_within_0.3_eV_of_the_conduction_band_bottom_percent": {"Te 5s": 30, "O 2p": 29, "the rest": 40}, "shares_of_the_highest_filled_state_percent": {"O 2p": 78, "Zn 3d": 20, "the rest": 2}, "shares_of_the_lowest_empty_state_percent": {"Te 5s": 31, "O 2p": 24, "the rest": 45}}, "structure": {"cell": {"a": 4.702, "b": 5.661, "c": 5.042, "beta": 94.15}, "sites": [["Zn", "2e", 0, 0.1541, 0.25], ["Te", "2f", 0.5, 0.6639, 0.25], ["O", "4g", 0.2406, 0.1236, 0.5921], ["O", "4g", 0.2817, 0.3962, 0.0624]], "relaxed_in": "r²SCAN", "starting_structure": "a calculated one, made by putting other elements into a structure from the Materials Project or the Crystallography Open Database and relaxing it with the learned potential PET-OMat"}, "ground_state": {"method": "r²SCAN", "program": "our DFT code", "energy_above_hull_meV_per_atom": 0, "magnetic_order": "none"}, "notes_on_the_results": {"notes": ["The rest of the states lies in shells that aren't named, such as most elements' outer s, or in no orbital, as between the atoms. At the conduction-band bottom it is so large that the named shells are a poor description. Most metals' empty p shells aren't projected on, so their neighbours' counts and shares take in part of that weight."]}, "run_times": {"this_property": ["Our DFT code, r²SCAN single point with density of states (12 atoms, 150 k-points, 1,320-point k-mesh for the density of states): 16 s on 16 vCPUs (AMD EPYC)."]}}